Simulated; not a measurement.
{"material": "amorphous Be₀.₇Si₀.₃O₁.₃ on monolayer WS₂", "family": "amorphous insulators on monolayer channels", "design": {"channel": "WS2", "host": "Be", "guest": "Si", "share": 0.3, "nitrogen": 0}, "what": "one periodic stack of amorphous Be₀.₇Si₀.₃O₁.₃ and monolayer WS₂, with two interfaces", "formula": "Be45W12H8O87S24Si19", "method": "A stack is periodic, with one perfect trigonal prismatic sheet of 12 formula units between the two faces of a film of the insulator. The film was melted and quenched alone by the learned potential PET-MAD, with every mass set to 25 u, and four hydrogens on each face, which extra anions balance (two H₂O in an oxide). Restraints kept it within 21 Å, the anions apart, and each hydrogen on an anion near its face. That potential, with D3's dispersion, laid the sheet on the film and set the stack's height. Then r²SCAN+rVV10 relaxed its atoms for up to about eight steps at Γ, and r²SCAN at one other k-point lined up the sheet and the film's middle by the potentials at their atoms. The insulator's edges are medians over 6 cells of the glass alone, which PET-MAD quenched and r²SCAN relaxed. They are from PBE0 with 1/ε∞ of exact exchange, in one snapshot of PET-MAD's zero-point and 300 K vibrations. The sheet is cut from the 2H crystal, as r²SCAN+rVV10 relaxes that. Its edges are the free sheet's in HSE06, each moved as spin–orbit coupling moves r²SCAN's. The code is our DFT code, but for the crystal, the spin–orbit shifts and the glass's ε∞, which are VASP's.", "check_against_measurements": {"summary": "This method failed its check, against 20 barriers for holes by photoemission on MoS₂ and WS₂ of one or more layers. A change of insulator was 1.31 eV off (root mean square), where 0.5 was allowed and predicting no change gives 1.28. The values were 1.0 eV off, and the worst, one each of TiO₂ and ZnO, 2.5 eV. Three changes of channel on silica were 0.95 eV off, against 0.57. Six conduction edges by internal photoemission were from 0.4 eV too low to 1.4 eV too high. These figures are from before hydrogen was tethered to the anions in the melt. The channel's gap, which the barrier for electrons subtracts, is unchecked, as are the density, the permittivity and the bonds.", "properties": {}}, "caveats": ["The barriers rest on the dipoles of the film's faces, which the potential and the assumed amount of hydrogen set, and the standard errors leave that out. The potential feels no long-range field, and nothing keeps a film unpolarised. So a stack's barriers are for the film's middle, between faces whose own can differ by 2 eV. An insulator that is grown on a sheet may meet it quite differently, and its screening of the sheet's gap isn't included.", "A stack has a gap if r²SCAN gives it over 0.3 eV at its one k-point. The others are averaged in, and the mean is unsound if they are the majority.", "By our own rule, a cell is partly crystallised if its cations' strongest Bragg peak is over half a perfect crystal's. Glassy ones have 0.15 to 0.4 of it, and some lie between.", "The hybrid's gaps of these glasses can miss those of real films by about 2 eV either way. Silica's is 9.9 eV against a measured 8.9 (Afanas'ev and Stesmans, 2000).", "The quick quench leaves defects in some films, such as molecules of water, or silicon with under four anions."], "this_stack": {"electron_barrier_ev": 2.991, "hole_barrier_ev": 3.476, "r2scan_gap_at_one_k_point_ev": 2.493}, "mean_of_all_stacks": {"electron_barrier_ev": 2.734, "hole_barrier_ev": 3.732, "percent_with_a_gap": 100.0}, "partly_crystallised": false, "strongest_bragg_peak_of_the_cations": 0.184, "closest_pair_across_without_hydrogen": {"atoms": "S–O", "angstrom": 2.78}, "hydrogens_on_no_anion": 0, "oxygens_with_two_or_more_hydrogens": 2, "silicons_with_under_four_anions": 0, "quench_ps": 15.0, "structure_from_learned_potential": {"lattice_angstrom": [[10.97, 0.0, 0.0], [-5.485, 9.5, 0.0], [0.0, 0.0, 27.838]], "sites_fractional": [["W", 0.1648, 0.6954, 0.0588], ["S", 0.8327, 0.3611, 0.0011], ["S", 0.8309, 0.3605, 0.1136], ["W", 0.332, 0.0276, 0.0574], ["S", 0.9991, 0.6942, 0.002], ["S", 0.9963, 0.6937, 0.1143], ["W", 0.1643, 0.1936, 0.0572], ["S", 0.8324, 0.8608, 0.0011], ["S", 0.8306, 0.8605, 0.1135], ["W", 0.3317, 0.5284, 0.0574], ["S", 0.9987, 0.1952, 0.0014], ["S", 0.9984, 0.194, 0.1134], ["W", 0.4989, 0.8619, 0.057], ["S", 0.1642, 0.5306, 0.0033], ["S", 0.1654, 0.5274, 0.1142], ["W", 0.4984, 0.3602, 0.0567], ["S", 0.1646, 0.027, 0.0014], ["S", 0.1653, 0.0283, 0.1135], ["W", 0.6655, 0.6941, 0.0569], ["S", 0.3307, 0.3612, 0.0012], ["S", 0.3317, 0.3608, 0.1128], ["W", 0.8316, 0.0272, 0.0572], ["S", 0.4979, 0.6939, 0.001], ["S", 0.4997, 0.6959, 0.1125], ["W", 0.6649, 0.194, 0.0571], ["S", 0.3302, 0.8596, 0.0016], ["S", 0.3335, 0.8625, 0.1139], ["W", 0.831, 0.5269, 0.0574], ["S", 0.4981, 0.1932, 0.0008], ["S", 0.4987, 0.1948, 0.1132], ["W", 0.9978, 0.8605, 0.0578], ["S", 0.6654, 0.5274, 0.0006], ["S", 0.6631, 0.5263, 0.1126], ["W", 0.998, 0.3609, 0.0578], ["S", 0.6657, 0.0277, 0.0008], ["S", 0.6653, 0.0279, 0.1132], ["O", 0.5364, 0.4305, 0.8079], ["Be", 0.5988, 0.203, 0.4385], ["Be", 0.7075, 0.4157, 0.4701], ["Be", 0.203, 0.5741, 0.7202], ["Be", 0.9199, 0.9354, 0.3135], ["Be", 0.8228, 0.6906, 0.831], ["O", 0.9703, 0.4392, 0.8693], ["Be", 0.7854, 0.7907, 0.2388], ["O", 0.0684, 0.9796, 0.5666], ["O", 0.6996, 0.0759, 0.6169], ["Be", 0.4488, 0.1002, 0.7188], ["Be", 0.5749, 0.1431, 0.5228], ["O", 0.6233, 0.4793, 0.4412], ["Be", 0.9122, 0.8162, 0.6896], ["O", 0.1104, 0.1894, 0.5093], ["Si", 0.1892, 0.5918, 0.5622], ["Si", 0.1241, 0.4621, 0.8636], ["O", 0.9233, 0.8651, 0.2658], ["O", 0.6937, 0.3107, 0.8466], ["O", 0.4989, 0.5447, 0.7287], ["O", 0.5188, 0.1941, 0.3033], ["O", 0.8682, 0.8601, 0.4128], ["O", 0.5589, 0.2518, 0.4911], ["Si", 0.9593, 0.0734, 0.7128], ["Be", 0.7414, 0.8601, 0.389], ["Be", 0.0818, 0.3174, 0.5209], ["Be", 0.8937, 0.8162, 0.4617], ["O", 0.7956, 0.3933, 0.3352], ["O", 0.4219, 0.7874, 0.484], ["O", 0.1496, 0.8573, 0.6251], ["O", 0.7442, 0.6505, 0.2131], ["Be", 0.1136, 0.5171, 0.3672], ["O", 0.4705, 0.8629, 0.8254], ["O", 0.5957, 0.4506, 0.3315], ["O", 0.789, 0.5567, 0.8569], ["O", 0.9472, 0.718, 0.4722], ["O", 0.9699, 0.3077, 0.4821], ["O", 0.5306, 0.2539, 0.7465], ["O", 0.4551, 0.6191, 0.8126], ["O", 0.4446, 0.5856, 0.4384], ["O", 0.6887, 0.3989, 0.2479], ["Be", 0.4978, 0.7429, 0.4458], ["Be", 0.1773, 0.724, 0.307], ["Be", 0.4663, 0.8318, 0.5429], ["O", 0.2763, 0.2463, 0.777], ["O", 0.7791, 0.489, 0.7147], ["O", 0.8775, 0.91, 0.7275], ["Be", 0.838, 0.3226, 0.4928], ["Si", 0.5571, 0.5796, 0.7833], ["Si", 0.7448, 0.0654, 0.563], ["Si", 0.3683, 0.7054, 0.8102], ["O", 0.5141, 0.735, 0.3303], ["Si", 0.6485, 0.3563, 0.3023], ["O", 0.7799, 0.9105, 0.3353], ["Be", 0.537, 0.3917, 0.3894], ["Si", 0.0119, 0.8367, 0.6005], ["O", 0.917, 0.333, 0.641], ["Si", 0.3581, 0.6185, 0.3159], ["O", 0.7302, 0.1822, 0.5297], ["O", 0.0539, 0.5506, 0.7055], ["Be", 0.3777, 0.8408, 0.722], ["Be", 0.2695, 0.9239, 0.6587], ["O", 0.0641, 0.6036, 0.3406], ["O", 0.9338, 0.6959, 0.5665], ["O", 0.4778, 0.5643, 0.2092], ["O", 0.8702, 0.9088, 0.504], ["O", 0.1776, 0.4469, 0.5468], ["Be", 0.2982, 0.6956, 0.6374], ["O", 0.723, 0.6883, 0.7892], ["Si", 0.6971, 0.3281, 0.7263], ["O", 0.6184, 0.8583, 0.4167], ["Si", 0.7843, 0.1925, 0.6578], ["Be", 0.4208, 0.2535, 0.4832], ["O", 0.954, 0.1288, 0.4103], ["O", 0.6684, 0.8283, 0.2487], ["O", 0.2327, 0.6193, 0.8447], ["O", 0.0934, 0.1183, 0.6816], ["Si", 0.3508, 0.4686, 0.6976], ["O", 0.5366, 0.0108, 0.3564], ["O", 0.1328, 0.5861, 0.6168], ["O", 0.4744, 0.9875, 0.7443], ["O", 0.6255, 0.665, 0.5054], ["Si", 0.0242, 0.2846, 0.4291], ["O", 0.2157, 0.425, 0.7382], ["O", 0.715, 0.0821, 0.8006], ["O", 0.3415, 0.3344, 0.6734], ["O", 0.404, 0.3818, 0.4964], ["O", 0.8946, 0.8257, 0.6374], ["Be", 0.8932, 0.8048, 0.7648], ["Be", 0.9406, 0.5972, 0.7174], ["O", 0.9187, 0.6214, 0.2708], ["Si", 0.9939, 0.0426, 0.5348], ["O", 0.2806, 0.6851, 0.2864], ["O", 0.1728, 0.428, 0.9149], ["Be", 0.0028, 0.7838, 0.2748], ["Be", 0.3227, 0.4666, 0.4033], ["O", 0.8334, 0.4657, 0.5083], ["Be", 0.4351, 0.3002, 0.7746], ["O", 0.5316, 0.237, 0.3943], ["Be", 0.4465, 0.4416, 0.3282], ["Be", 0.2561, 0.1714, 0.6785], ["O", 0.9554, 0.8344, 0.8192], ["O", 0.1468, 0.8486, 0.2992], ["O", 0.1314, 0.3483, 0.8275], ["Be", 0.5807, 0.9687, 0.4014], ["O", 0.8303, 0.1133, 0.7008], ["O", 0.2651, 0.5456, 0.3668], ["Be", 0.926, 0.538, 0.314], ["O", 0.7615, 0.32, 0.4371], ["Be", 0.9728, 0.0088, 0.3916], ["O", 0.193, 0.3525, 0.4362], ["Si", 0.9588, 0.6341, 0.5171], ["Be", 0.84, 0.3654, 0.3876], ["O", 0.3354, 0.8283, 0.6698], ["O", 0.9069, 0.1047, 0.5637], ["Be", 0.0266, 0.4842, 0.6536], ["Si", 0.4686, 0.1093, 0.3536], ["O", 0.276, 0.9137, 0.4509], ["O", 0.3974, 0.393, 0.3792], ["O", 0.3519, 0.7188, 0.5765], ["O", 0.3242, 0.0715, 0.6853], ["Si", 0.4097, 0.9283, 0.4766], ["Si", 0.5268, 0.5305, 0.4731], ["O", 0.8009, 0.2985, 0.7621], ["Be", 0.71, 0.8177, 0.5197], ["O", 0.4538, 0.9891, 0.532], ["Be", 0.7872, 0.5523, 0.2391], ["Be", 0.84, 0.4461, 0.863], ["Si", 0.162, 0.2961, 0.7778], ["Be", 0.8261, 0.1653, 0.7586], ["O", 0.9919, 0.3836, 0.392], ["Be", 0.5536, 0.9786, 0.7901], ["O", 0.1083, 0.6359, 0.5225], ["Be", 0.6541, 0.4255, 0.8375], ["O", 0.8691, 0.0026, 0.8631], ["O", 0.957, 0.7431, 0.7272], ["O", 0.3731, 0.4891, 0.2924], ["O", 0.5529, 0.0424, 0.4461], ["O", 0.2874, 0.1566, 0.4549], ["Be", 0.6453, 0.8341, 0.3052], ["Be", 0.2771, 0.0359, 0.4251], ["Be", 0.1647, 0.9628, 0.3351], ["O", 0.317, 0.5824, 0.6729], ["O", 0.3105, 0.7029, 0.7548], ["O", 0.663, 0.217, 0.682], ["O", 0.3, 0.0342, 0.367], ["Be", 0.2386, 0.2641, 0.4711], ["O", 0.9972, 0.173, 0.7628], ["O", 0.0519, 0.0026, 0.3459], ["O", 0.6427, 0.9011, 0.5451], ["Be", 0.7291, 0.2279, 0.8118], ["H", 0.4321, 0.5246, 0.2413], ["H", 0.4068, 0.5149, 0.1852], ["H", 0.6426, 0.6013, 0.205], ["H", 0.5823, 0.765, 0.2318], ["H", 0.8027, 0.0157, 0.8435], ["H", 0.932, 0.0942, 0.8762], ["H", 0.2615, 0.4305, 0.9154], ["H", 0.9471, 0.9103, 0.8346]]}, "structure_after_r2scan": {"lattice_angstrom": [[10.97, 0.0, 0.0], [-5.485, 9.5, 0.0], [0.0, 0.0, 27.838]], "sites_fractional": [["W", 0.152, 0.7149, 0.0557], ["S", 0.8193, 0.3807, 0.9982], ["S", 0.8185, 0.3805, 0.1111], ["W", 0.3189, 0.0474, 0.0548], ["S", 0.9862, 0.7143, 0.9986], ["S", 0.9841, 0.7136, 0.1116], ["W", 0.1509, 0.213, 0.0546], ["S", 0.819, 0.8806, 0.9982], ["S", 0.8177, 0.8799, 0.1111], ["W", 0.3184, 0.5481, 0.0546], ["S", 0.9847, 0.2138, 0.9983], ["S", 0.985, 0.2135, 0.1111], ["W", 0.4854, 0.881, 0.0544], ["S", 0.1514, 0.5504, 0.9995], ["S", 0.1522, 0.5472, 0.1117], ["W", 0.4857, 0.3798, 0.0543], ["S", 0.1515, 0.0466, 0.9984], ["S", 0.1519, 0.0472, 0.1111], ["W", 0.6517, 0.7137, 0.0542], ["S", 0.3189, 0.3804, 0.9988], ["S", 0.3185, 0.38, 0.1104], ["W", 0.8185, 0.0471, 0.0547], ["S", 0.4847, 0.7139, 0.9979], ["S", 0.4859, 0.7151, 0.1106], ["W", 0.6521, 0.2138, 0.0545], ["S", 0.3177, 0.8801, 0.9985], ["S", 0.3201, 0.882, 0.1115], ["W", 0.8189, 0.5472, 0.0546], ["S", 0.4854, 0.213, 0.998], ["S", 0.4859, 0.2141, 0.111], ["W", 0.985, 0.8803, 0.0549], ["S", 0.6524, 0.5469, 0.9978], ["S", 0.6512, 0.5461, 0.1101], ["W", 0.9856, 0.381, 0.0549], ["S", 0.6523, 0.0473, 0.9981], ["S", 0.6519, 0.0472, 0.1109], ["O", 0.5379, 0.427, 0.8086], ["Be", 0.6017, 0.1984, 0.4394], ["Be", 0.7136, 0.4136, 0.4699], ["Be", 0.2061, 0.5705, 0.7211], ["Be", 0.9235, 0.9302, 0.314], ["Be", 0.8236, 0.6881, 0.8324], ["O", 0.9683, 0.4296, 0.8672], ["Be", 0.7893, 0.7857, 0.2392], ["O", 0.0708, 0.9749, 0.5674], ["O", 0.7056, 0.0711, 0.6177], ["Be", 0.445, 0.0948, 0.7213], ["Be", 0.5783, 0.1405, 0.5246], ["O", 0.6275, 0.4749, 0.4413], ["Be", 0.9165, 0.8133, 0.6908], ["O", 0.1161, 0.1861, 0.5101], ["Si", 0.1931, 0.5889, 0.5632], ["Si", 0.1246, 0.4578, 0.8636], ["O", 0.9266, 0.859, 0.2668], ["O", 0.6924, 0.3066, 0.8468], ["O", 0.5, 0.5397, 0.7298], ["O", 0.521, 0.1887, 0.3037], ["O", 0.8674, 0.8515, 0.4135], ["O", 0.5625, 0.2469, 0.4918], ["Si", 0.9626, 0.0706, 0.7142], ["Be", 0.7424, 0.8534, 0.3891], ["Be", 0.0864, 0.3137, 0.5214], ["Be", 0.8949, 0.8104, 0.4625], ["O", 0.7985, 0.3867, 0.3353], ["O", 0.4255, 0.7829, 0.4848], ["O", 0.1538, 0.853, 0.625], ["O", 0.7489, 0.6459, 0.2135], ["Be", 0.1163, 0.5098, 0.3673], ["O", 0.4708, 0.8579, 0.8268], ["O", 0.5993, 0.4453, 0.3318], ["O", 0.7909, 0.5534, 0.8575], ["O", 0.9522, 0.7151, 0.4729], ["O", 0.9741, 0.303, 0.4825], ["O", 0.5323, 0.2506, 0.7464], ["O", 0.4542, 0.6133, 0.8136], ["O", 0.4484, 0.5813, 0.4386], ["O", 0.6914, 0.3938, 0.2482], ["Be", 0.5012, 0.7383, 0.4466], ["Be", 0.1795, 0.7172, 0.3074], ["Be", 0.4711, 0.828, 0.5437], ["O", 0.2796, 0.2419, 0.7766], ["O", 0.7807, 0.4853, 0.7152], ["O", 0.8816, 0.9071, 0.7289], ["Be", 0.8425, 0.3186, 0.493], ["Si", 0.5579, 0.576, 0.7844], ["Si", 0.7493, 0.062, 0.5633], ["Si", 0.3686, 0.7006, 0.8113], ["O", 0.5183, 0.7313, 0.3314], ["Si", 0.6514, 0.3507, 0.3025], ["O", 0.784, 0.9073, 0.3358], ["Be", 0.5398, 0.386, 0.3895], ["Si", 0.0147, 0.8319, 0.6011], ["O", 0.9235, 0.3282, 0.6417], ["Si", 0.3628, 0.6146, 0.3164], ["O", 0.7338, 0.1789, 0.5307], ["O", 0.0566, 0.5466, 0.7064], ["Be", 0.3793, 0.8374, 0.7234], ["Be", 0.2709, 0.9197, 0.6598], ["O", 0.0665, 0.5958, 0.3407], ["O", 0.9349, 0.6912, 0.5671], ["O", 0.4812, 0.5611, 0.2078], ["O", 0.8748, 0.9057, 0.5043], ["O", 0.1803, 0.4433, 0.5478], ["Be", 0.3014, 0.6927, 0.6386], ["O", 0.7236, 0.6856, 0.7905], ["Si", 0.6986, 0.324, 0.7262], ["O", 0.6218, 0.8541, 0.4175], ["Si", 0.7892, 0.189, 0.6583], ["Be", 0.425, 0.2495, 0.4844], ["O", 0.9584, 0.1214, 0.412], ["O", 0.6724, 0.8228, 0.2496], ["O", 0.2309, 0.6161, 0.8449], ["O", 0.0944, 0.1148, 0.6819], ["Si", 0.3532, 0.4647, 0.6978], ["O", 0.5431, 0.0081, 0.357], ["O", 0.1357, 0.583, 0.6176], ["O", 0.4741, 0.9841, 0.746], ["O", 0.6315, 0.6629, 0.5049], ["Si", 0.028, 0.2787, 0.4295], ["O", 0.2182, 0.4206, 0.7384], ["O", 0.715, 0.0777, 0.8015], ["O", 0.3436, 0.3306, 0.6734], ["O", 0.4096, 0.3788, 0.4968], ["O", 0.8987, 0.8213, 0.6386], ["Be", 0.8974, 0.8016, 0.7659], ["Be", 0.9426, 0.5927, 0.7182], ["O", 0.9223, 0.6154, 0.2712], ["Si", 0.9986, 0.0392, 0.5351], ["O", 0.2848, 0.6807, 0.2868], ["O", 0.1729, 0.4261, 0.9153], ["Be", 0.0059, 0.7777, 0.2754], ["Be", 0.3263, 0.462, 0.4034], ["O", 0.8382, 0.4623, 0.5086], ["Be", 0.4383, 0.2979, 0.7752], ["O", 0.5348, 0.2317, 0.3948], ["Be", 0.4503, 0.4372, 0.3282], ["Be", 0.2571, 0.1679, 0.6796], ["O", 0.9582, 0.8301, 0.8201], ["O", 0.1498, 0.842, 0.2999], ["O", 0.1407, 0.348, 0.8282], ["Be", 0.5852, 0.9653, 0.4023], ["O", 0.8327, 0.1094, 0.7021], ["O", 0.2684, 0.5403, 0.367], ["Be", 0.9283, 0.5314, 0.3144], ["O", 0.7653, 0.3153, 0.4373], ["Be", 0.9733, 0.0003, 0.3922], ["O", 0.197, 0.3482, 0.4367], ["Si", 0.9628, 0.6307, 0.5179], ["Be", 0.8423, 0.3565, 0.3873], ["O", 0.3381, 0.8256, 0.671], ["O", 0.9115, 0.1018, 0.5637], ["Be", 0.0308, 0.48, 0.6545], ["Si", 0.4723, 0.1042, 0.354], ["O", 0.2797, 0.9099, 0.452], ["O", 0.4007, 0.3882, 0.3792], ["O", 0.3561, 0.7156, 0.5775], ["O", 0.3229, 0.0662, 0.6868], ["Si", 0.4134, 0.9241, 0.4777], ["Si", 0.5316, 0.5271, 0.4731], ["O", 0.8007, 0.2934, 0.7625], ["Be", 0.7148, 0.8149, 0.5202], ["O", 0.4584, 0.9855, 0.533], ["Be", 0.7909, 0.547, 0.2394], ["Be", 0.8398, 0.4412, 0.8632], ["Si", 0.1658, 0.2926, 0.7784], ["Be", 0.8225, 0.1593, 0.7591], ["O", 0.9943, 0.3747, 0.3916], ["Be", 0.5528, 0.9747, 0.792], ["O", 0.1134, 0.635, 0.5236], ["Be", 0.6549, 0.4226, 0.8386], ["O", 0.8739, 0.9983, 0.8644], ["O", 0.9599, 0.739, 0.7282], ["O", 0.3787, 0.4864, 0.2924], ["O", 0.5559, 0.0376, 0.4468], ["O", 0.293, 0.1535, 0.4552], ["Be", 0.6491, 0.8307, 0.3056], ["Be", 0.2806, 0.0313, 0.4257], ["Be", 0.1679, 0.9563, 0.3357], ["O", 0.3201, 0.5793, 0.6734], ["O", 0.314, 0.6991, 0.7555], ["O", 0.6686, 0.2155, 0.6816], ["O", 0.3038, 0.0279, 0.3675], ["Be", 0.243, 0.2598, 0.4713], ["O", 0.0016, 0.1692, 0.7641], ["O", 0.0543, 0.9947, 0.347], ["O", 0.6474, 0.8976, 0.5456], ["Be", 0.73, 0.2243, 0.8127], ["H", 0.436, 0.5214, 0.2398], ["H", 0.4115, 0.5067, 0.1839], ["H", 0.6475, 0.597, 0.2048], ["H", 0.5867, 0.7624, 0.2319], ["H", 0.8097, 0.0162, 0.8453], ["H", 0.9261, 0.0819, 0.8835], ["H", 0.2527, 0.4124, 0.9141], ["H", 0.9538, 0.9079, 0.8358]]}, "definitions": "The barrier for holes is the channel's valence edge less the insulator's, and that for electrons is the insulator's conduction edge less the channel's. By our own rule, the glass's valence edge passes over one filled level for every 20 anions, which in oxides usually puts it 0.2 to 0.7 eV under the highest, and with nitrogen can put it further. Its conduction edge passes over up to as many empty levels that are spread over fewer than ten atoms.", "run_times": ["r²SCAN and HSE06 on the channel in our DFT code, 2 runs (3 to 12 atoms): 22 to 28 s each on 16 vCPUs (AMD EPYC, Intel Xeon).", "melt, quench and vibrations of the glass with PET-MAD, 6 runs (138 atoms): 3,272 to 3,628 s each on 4 vCPUs (AMD EPYC).", "r²SCAN relaxation of the glass in our DFT code, 6 runs (138 atoms): 117 to 315 s each on 16 vCPUs (AMD EPYC).", "levels of the glass in our DFT code, once with HSE06 and twice with dielectric-dependent PBE0, 6 runs (138 atoms): 166 to 280 s each on 16 vCPUs (AMD EPYC, Intel Xeon).", "melt and quench of the film with PET-MAD, 16 runs (159 atoms): 1,668 to 4,202 s each on 4 vCPUs (AMD EPYC, Intel Xeon).", "relaxation of the sheet on the film with PET-MAD and D3, 16 runs (195 atoms): 290 to 954 s each on 4 vCPUs (AMD EPYC, Intel Xeon).", "r²SCAN+rVV10 relaxation of the stack in our DFT code, 16 runs (195 atoms): 58 to 148 s each on 16 vCPUs (AMD EPYC, Intel Xeon)."]}